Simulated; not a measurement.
{"formula": "VSe2", "space_group": "P6_3/mmc", "property": "altermagnetism and spin splitting", "method": {"name": "r²SCAN+rVV10", "program": "dft", "known_error": "Its classing of a given order agreed with a second analysis for all 137 antiferromagnets in our tests, so it is as sure as the calculated order and structure."}, "notes": ["The remaining notes are on the crystal's structure and ground state.", "Without a U, the gap in r²SCAN+rVV10 of a compound with moments on an open d shell can be several times too narrow.", "r²SCAN+rVV10 can choose the wrong magnetic order, or give one to a crystal that really has none."], "values": {"is_altermagnet": false, "largest_spin_moment_within_a_sphere_μB": 1.05}, "structure": {"cell": {"a": 3.338, "c": 12.753}, "sites": [["V", "2b", 0, 0, 0.25], ["Se", "4f", "1/3", "2/3", 0.1261]], "relaxed_in": "r²SCAN+rVV10", "starting_structure": "a calculated one from the Open Quantum Materials Database"}, "ground_state": {"method": "r²SCAN+rVV10", "program": "dft", "energy_above_hull_meV_per_atom": 6, "magnetic_order": "antiferromagnetic"}, "notes_on_the_results": {"notes": ["In the calculated order, spins are parallel out to 5.78 Å, and opposed in all of the V–V pairs at 6.38 Å and in none at 6.68 Å. The real crystal's pattern can be another.", "It isn't an altermagnet, since an inversion takes one spin's atoms to the other's, which makes the two spins' bands the same at every k-point. None of the orders that were searched is one."]}}